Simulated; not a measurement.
{"formula": "Cu2ZnSiS4", "space_group": "Pmn2_1", "property": "point defect", "of": {"defect": "Cu vacancy"}, "method": {"name": "HSE06 supercell at one k-point, with the atoms held where r²SCAN left them after a search in PBEsol, and corrected for its size", "program": "VASP 6.6.1, with our DFT code for the band gap and the permittivities, and pydefect 0.10.1 for the correction", "known_error": "This sort of defect wasn't checked systematically, but donors' levels deeper than 0.1 eV were 0.3 eV from measured ones on average, and anion vacancies' 0.5 eV."}, "notes": ["Charges from +1 to −1 were calculated, in a supercell of 64 atoms whose images lie 11.5 Å apart. There, at one mean-value k-point, away from Γ, VASP relaxed six defect structures with PBEsol, and then, with r²SCAN, the best at each charge that the defect held. A relaxation stops, often at its first step in the second functional, once it is predicted to gain under 4 meV more in the first or 8 meV in the second, and that gain is counted. One that runs out of steps may have up to 50 meV left. The size correction (after Kumagai and Oba) uses a static permittivity of 8.2 to 9.2 by axis.", "The remaining notes are on the crystal's structure and ground state.", "r²SCAN puts Cu's and Ag's filled d levels too high, so such a compound's gap is typically 0.6 to 1.1 eV too narrow, and can close."], "caution": "Some of these results are doubtful; see the notes after them.", "values": {"host_band_gap_eV": 2.67, "stable_charges": [0, -1], "transition_levels": [{"charges": "0/-1", "above_valence_band_eV": 0.16, "below_conduction_band_eV": 2.51, "kind": "shallow acceptor"}]}, "structure": {"cell": {"a": 7.311, "b": 6.41, "c": 6.116}, "sites": [["Cu", "4b", 0.248, 0.1717, 0], ["Zn", "2a", 0, 0.3483, 0.4908], ["Si", "2a", 0, 0.6702, 0.9897], ["S", "2a", 0, 0.3553, 0.8738], ["S", "2a", 0, 0.6804, 0.3405], ["S", "4b", 0.2371, 0.8341, 0.8712]], "relaxed_in": "r²SCAN", "starting_structure": "a measured one from the Crystallography Open Database"}, "ground_state": {"method": "r²SCAN", "program": "our DFT code", "energy_above_hull_meV_per_atom": 0, "magnetic_order": "none"}, "notes_on_the_results": {"notes": ["VASP then ran HSE06 on two of the defect's structures and on the perfect cell, with the atoms held. Those are the states that were stable in r²SCAN or might become so, and the hybrid hasn't tested any other charge. The valence-band top is the perfect cell's highest level, moved by r²SCAN's step from its k-point to the true top, and the gap of 2.7 eV is HSE06's by our DFT code.", "As the Fermi level rises through the gap, the defect's charge goes from 0 to −1. (0/−1) is shallow: no deeper state of its hole was found, and a hydrogen-like model with a calculated band mass of 0.88 free-electron masses binds it by roughly 0.16 eV. No positive state was found to be stable in the gap.", "Counting from the valence-band top, the study from r²SCAN's energies, in the same gap, has (0/−1) shallow, about 0.16 eV from the valence-band top by a hydrogen-like model.", "At a charge of −1, its 4 nearest S (at first 2.27 to 2.30 Å away) move about 0.05 Å inwards.", "In HSE06 some of the charge is in a band at a charge of 0, so that state is left out.", "These further numbers aren't settled. A state at a charge of 0 isn't counted, since some of the charge is in a band. If it is counted, then by HSE06's own states, at 0 and −1, (0/−1) lies 0.15 eV above the valence-band top. The energy of so spread a hole depends on the cell. At its one k-point, the perfect crystal's highest filled level lies 0.14 eV below the valence-band top, and the hole gains up to 0.11 eV by exchange with itself.", "A shallow level's depth isn't the hybrid's own, since the model takes its mass and permittivity from the study in r²SCAN. HSE06 often makes so wide a gap too narrow, by a few tenths of an eV or, in the widest, by over 2 eV, so levels may lie further from one edge or both than is given, and one just inside the true gap may be missed.", "Another form of this crystal is 2 meV per atom lower, so this one may be unstable to a distortion that this supercell can't hold."]}, "run_times": {"this_property": ["Our DFT code, r²SCAN single point (16 atoms, 36 k-points): 14 s on 4 vCPUs (AMD EPYC).", "Our DFT code, HSE06 single point with band energies (16 atoms, 36 k-points, bands at 1 k-point): 91 s on 16 vCPUs (AMD EPYC).", "Our DFT code, r²SCAN single point with band energies (16 atoms, 64 k-points, bands at 4 k-points): 20 s on 4 vCPUs (AMD EPYC).", "Our DFT code, r²SCAN DFPT Γ-point phonons, permittivity and Born charges with their ground state (16 atoms, 54 k-points, 54-point k-mesh for the density and further k-points of its own for the field's response): 68 s on 16 vCPUs (AMD EPYC).", "pydefect, finite-size charge corrections, 6 runs: 2 to 3 s each on 4 vCPUs (AMD EPYC), summing to 13 s.", "Its runs, timed or not, include those on the perfect crystal, and the semilocal search for the defect's structures."]}}